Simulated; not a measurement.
{"film": "amorphous InGaZnO₄ (cooled at 270 K/ps)", "defect": "one added H", "method": "Plane-wave PAW DFT in VASP 6.6.1, with the potentials In_d, Ga_d_GW, Zn, O and H, at 450 eV, in a periodic amorphous cell of about 72 metal atoms, made self-consistent at the one k-point (¼, ¼, ¼). Each run begins with a rough one in PBEsol, which in a charged cell gives a BRMIX warning, as it starts from neutral atoms. Every run is a single point at a structure that r²SCAN relaxed in our DFT code, in a cell that a learned potential had quenched. A defect's structure is a minimum from a search about one site. It needn't be the lowest there, nor its charge the stable one. The cell has one defect for about 100 O, and a uniform background cancels any charge. Its O are matched to the perfect film's by the least movement, which also names any vacant site, and a distance from the defect is from the nearest of that site and its H. r²SCAN and LAK are meta-GGAs, and HSE06 is a screened hybrid. A shift is a core electron's binding energy, as XPS sees it, less its element's mean in the perfect cell. An initial-state shift has no hole, and is that of the depth of r²SCAN's 1s level, for the metals too. A shift with the hole comes from the cost in total energy of taking an electron from one atom's O 1s, In 3d, Ga 2p or Zn 2p shell and out of the cell, while the valence electrons relax, without spin, and the atoms and the other core electrons are held. That cost less the 1s level's depth is set against its mean over eight O, or two atoms of that metal, drawn at random from the perfect cell, and the difference is added to the initial-state shift. A defect's cell is aligned with the perfect one on the levels of the half of the atoms that lie furthest from the defect. The atoms described are any hydroxyl's O, the nearest metal to any H on metal and, where electrons are trapped, the nearby metal or pair of metals whose spheres gain most s electrons in r²SCAN. Beside an H, those must also match the metals that hold the electrons in our DFT code. If that leaves no O or no metal, the most changed one is added, which is that within 4 Å whose 1s level the defect moves most, up or down. In, Ga and Zn count as bonded to O within 2.65, 2.35 and 2.5 Å, and to H within 2.45, 2.2 and 2.25, and H to O within 1.3.", "film's_making": "The film is modelled by 8 cubic, periodic and stoichiometric cells of 168 atoms, with no surface and no hydrogen of their own. A learned potential cooled each from a melt, at 270 K/ps from 1,900 to 700 K, at no pressure. r²SCAN relaxed the cells to zero pressure, though a cube keeps a shear stress of about 1 GPa, and aged them: it put a vacancy (neutral, and +2) or a proton at each O, or a hydride beside each metal atom, relaxed, undid that and relaxed again, and kept any form that was over 0.04 eV lower with no O–O or metal–metal bond. A wider search can still find lower ones. A sputtered or ALD film isn't made so, and its structure may differ.", "known_errors": "An initial-state shift can have the wrong sign beside a defect: in our first 450 or so defects, r²SCAN's hole added 0.4 to 1.0 eV at a hydroxyl, and took 0.3 to 1.0 eV from a metal with trapped electrons, 0.2 ± 0.1 from a hydride's metal and 0.1 ± 0.2 from an O beside a vacancy. Beside a charged defect that was alone, with no free carriers, the shifts would be roughly 0.2 eV higher for each positive charge and lower for each negative one, which can be 100% of them, and that isn't added. The few drawn atoms leave the zero of the shifts with a hole unsure by about 0.04 eV, or 8% of a shift of 0.5 eV. In five defects' cells, a cutoff of 600 eV or four k-points moved r²SCAN's shifts by at most 0.01 eV, or 2% of their mean size. Between gases, such shifts were within about 5% of those of PySCF with all electrons, though each metal had only two or three gases. No larger cell was tried, and no second code has repeated a film.", "lab_check": "Against hydroxyls' measured O 1s shifts in eight crystalline hydroxides and oxyhydroxides, r²SCAN's were 14% (0.16 eV) off on average, mostly too small, which passes our bar of 25%. LAK's and HSE06's were 12% off. In amorphous InGaZnO₄, ZnGa₂O₄ and ZnAl₂O₄, seven separations of O 1s from a metal's line, less the same in that metal's own oxide, were 92% (0.23 eV) off in r²SCAN, which misses that bar, though the sources themselves scatter by 0.1 to 0.3 eV. The shifts of metal–metal bonds in GaSe and InSe had the right sign and were 33% too small, but are too few for a test. No shift at a vacancy or a hydride was checked.", "series": "XPS shifts: added H atoms in amorphous InGaZnO₄ (cooled at 270 K/ps)", "cell": {"name": "cell 6, site 100", "atoms_with_no_defect": "In24 Ga24 Zn24 O96", "side_Å": 12.91, "film's_density_g/cm³": 5.75}, "charge": "−1", "hydrogen_is": "H on metal", "atoms_within_4_Å_of_the_defect_or_described_below,_by_their_numbers_in_this_cell,_xyz_in_Å": "H 168: 0.00 0.00 0.00; In 7: -1.46 0.44 0.86; Zn 65: 1.89 0.33 -0.51; Zn 69: -0.68 -0.08 -2.40; O 111: 1.93 0.91 1.34; O 158: 1.21 -0.28 -2.23; O 109: -2.42 -0.20 -1.40; O 147: -1.39 -1.50 2.24; O 97: -0.71 1.58 2.57; Ga 32: 0.90 2.25 2.04; O 74: -0.81 1.91 -2.42; Zn 61: -0.16 -2.77 1.60; O 114: 0.68 -3.15 -0.02; In 22: 1.34 -2.38 -1.84; O 100: -2.39 2.27 -0.11; O 89: -0.70 -2.27 -2.43; O 143: 0.40 3.39 0.62; O 125: 3.13 -1.36 -0.82; O 122: -3.35 0.50 1.67; O 163: 3.34 1.36 -1.31; Ga 29: -1.30 3.71 0.11; O 91: -2.65 -2.94 0.01; In 0: -2.73 -2.19 -1.92; In 9: -2.89 1.72 -2.16", "about_this_form": ["This form came from a search for H on metal, which usually isn't the lowest at this charge: in r²SCAN a hydroxyl beside a metal–metal bond is often lower.", "The film doesn't go back once this defect is undone, so its changes include a lasting rearrangement."], "atoms": [{"line": "O 1s of atom 158", "is": "the most changed O within 4 Å", "neighbours_(and_how_many_O_each_metal_has)": "Zn at 1.90 Å (5 O), Zn at 1.95 Å (4 O), Ga at 2.03 Å (6 O), In at 2.14 Å (6 O)", "from_the_defect_Å": 2.55, "in_the_perfect_film": "Zn at 1.90 Å (4 O), Zn at 2.03 Å (5 O), In at 2.14 Å (6 O), In at 2.28 Å (5 O)", "moved_from_there_Å": 2.0, "initial-state_shift_in_r²SCAN_eV": -0.81, "of_which_the_change_from_the_perfect_film_eV": -0.94, "shift_with_the_hole_eV": {"r²SCAN": -0.83, "LAK": -0.92, "HSE06": -0.89}}, {"line": "In 3d of atom 7", "is": "the nearest metal to an H on metal", "neighbours": "O at 2.06, 2.19, 2.27, 2.38 and 2.54 Å; H at 1.75 Å; nearest metal Zn at 3.09 Å", "from_the_defect_Å": 1.75, "in_the_perfect_film": "O at 2.10, 2.14, 2.21, 2.27, 2.33 and 2.45 Å; nearest metal In at 3.15 Å", "moved_from_there_Å": 0.15, "initial-state_shift_in_r²SCAN_eV": 0.12, "of_which_the_change_from_the_perfect_film_eV": -0.17, "shift_with_the_hole_eV": {"r²SCAN": -0.04, "LAK": -0.03, "HSE06": -0.06}}], "other_atoms_within_4_Å": {"columns": "the atom (and its neighbours), its distance from the defect in Å, its initial-state shift in r²SCAN, and the change in that from the perfect film, in eV", "rows": ["Zn 65 (4 O and 1 H, was 4 O) 1.99 -0.06 -0.04", "Zn 69 (5 O) 2.50 -0.65 -0.56", "O 111 (InGaZn) 2.52 0.06 0.07", "O 109 (In3Zn) 2.80 -0.30 -0.02", "O 147 (In3Zn) 3.03 0.36 -0.07", "O 97 (InGaZn) 3.10 -0.15 -0.11", "Ga 32 (4 O) 3.17 0.01 -0.01", "O 74 (InGaZn) 3.19 -0.66 -0.10", "Zn 61 (3 O) 3.20 0.61 -0.09", "O 114 (In2Zn) 3.22 -0.78 -0.29", "In 22 (6 O, was 5 O) 3.29 -0.29 -0.57", "O 100 (In2GaZn) 3.30 -0.02 -0.01", "O 89 (In3Zn) 3.40 -0.88 -0.85", "O 143 (InGa2) 3.47 0.17 -0.01", "O 125 (InGa2Zn) 3.51 -0.58 -0.72", "O 122 (In2Zn2) 3.78 -0.54 0.04", "O 163 (GaZn3) 3.84 -0.48 -0.46", "Ga 29 (4 O) 3.94 0.16 0.00", "O 91 (In2Ga) 3.96 0.05 -0.05", "In 0 (5 O) 3.99 -0.19 -0.27", "In 9 (5 O) 4.00 -0.40 -0.09"]}, "initial-state_shifts_in_r²SCAN_of_the_cell's_96_O": {"mean_change_from_the_perfect_film_of_the_14_within_4_Å_eV": -0.25, "greatest_eV": {"here": 0.86, "at_the_same_sites_in_the_perfect_film": 0.85}, "number_over_+0.8_eV": {"here": 1, "at_the_same_sites_in_the_perfect_film": 1}}, "rough_addition_to_the_shifts_beside_the_defect_if_it_were_alone,_with_no_background_or_free_carriers,_as_a_point_charge_in_the_film's_calculated_static_permittivity_eV": -0.21, "mean_seconds_for_one_hole_on_16_vCPUs,_with_the_last_two_starting_from_r²SCAN's_orbitals": {"the start in PBEsol": 346, "r²SCAN": 552, "LAK": 678, "HSE06": 3624}, "run_times": ["r²SCAN ground state, with core levels and field gradients, in VASP, 2 runs (168 to 169 atoms): 667 to 670 s each on 16 vCPUs (Intel Xeon).", "single points with a core hole in r²SCAN, then LAK, then HSE06, in VASP, 2 runs (169 atoms): 5,189 to 5,218 s each on 16 vCPUs (AMD EPYC).", "LAK ground state, with core levels and field gradients, in VASP (169 atoms): 727 s on 16 vCPUs (Intel Xeon).", "HSE06 ground state, with core levels and field gradients, in VASP (169 atoms): 3,716 s on 16 vCPUs (AMD EPYC)."]}